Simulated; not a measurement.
{"formula": "Ba2TbSbO6", "space_group": "Fm-3m", "property": "elastic stiffness", "method": {"name": "r²SCAN, from the stresses under strains of about 1% with the atoms relaxed, at 0 K", "program": "our DFT code", "known_error": "In our tests of r²SCAN on semiconductors and insulators without moments, the bulk modulus was typically 6% from the measured one (167 crystals), and the shear modulus 4%, mostly too high (57)."}, "notes": ["The constants are the independent ones, in Voigt's notation.", "The first three moduli are a polycrystal's, as Hill's means of Reuss's and Voigt's bounds, and they give the sound speeds and the Debye temperature. The hydrostatic bulk modulus is a single crystal's, in the limit of zero pressure. The minimum conductivity is Cahill's estimate of what vibrations alone would carry in the same solid fully disordered, at high temperature, and isn't the crystal's.", "An elastically stable crystal can still have unstable vibrations.", "With 4f held in the core, any softening from those electrons' order or their response to a strain is left out. In our tests on 19 such crystals of trivalent lanthanides, eight of them elements, the bulk modulus was typically 4% from the measured one.", "The values leave out spin–orbit coupling.", "The remaining notes are on the crystal's structure and ground state.", "Tb is calculated as trivalent, with its 4f electrons held in the core, so their moment and levels are left out. Its PAW file is pslibrary's, regenerated with an added f projector that was set by agreement with VASP.", "Tb's filled 4f level can really lie above the anions' bands, and narrow the gap greatly.", "The gap in r²SCAN is usually too narrow, unless a real 4f level lies inside it.", "The ground state's values with spin–orbit coupling are our DFT code's without it, plus the changes that VASP finds in r²SCAN, since our DFT code can't add it with our PAW files that hold 4f electrons in the core."], "values": {"bulk_modulus_GPa": 145, "shear_modulus_GPa": 85.7, "young_modulus_GPa": 215, "poisson_ratio": 0.25, "elastically_stable": true, "elastic_constants_GPa": {"C11": 289, "C12": 73.5, "C44": 73.5}, "density_g_per_cm3": 7.15, "hydrostatic_bulk_modulus_GPa": 145, "bulk_modulus_bounds_GPa": [145, 145], "shear_modulus_bounds_GPa": [84.3, 87.2], "universal_anisotropy_index": 0.17, "bulk_over_shear_modulus": 1.69, "young_moduli_along_x_y_z_GPa": [259, 259, 259], "linear_compressibilities_along_x_y_z_per_TPa": [2.29, 2.29, 2.29], "longitudinal_sound_speed_km_per_s": 6.03, "transverse_sound_speed_km_per_s": 3.46, "mean_sound_speed_km_per_s": 3.85, "debye_temperature_K": 463, "minimum_lattice_thermal_conductivity_W_per_m_K": 1.2}, "structure": {"cell": {"a": 8.458}, "sites": [["Ba", "8c", 0.25, 0.25, 0.25], ["Tb", "4a", 0, 0, 0], ["Sb", "4b", 0.5, 0.5, 0.5], ["O", "24e", 0.2646, 0, 0]], "relaxed_in": "r²SCAN", "starting_structure": "a measured one from the Crystallography Open Database"}, "ground_state": {"method": "r²SCAN", "program": "our DFT code", "energy_above_hull_meV_per_atom": 0, "magnetic_order_without_4f_moments": "none"}, "run_times": {"this_property": ["Our DFT code, r²SCAN relaxation in a fixed cell for the elastic constants, 2 runs (10 atoms, 5×5×5 k-mesh, 3 steps): 18 to 21 s each on 4 vCPUs (AMD EPYC)."]}}